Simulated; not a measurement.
{"material": "amorphous La₆₀Hf₄₀ oxide", "nominal_atomic_percent": {"Hf": 14.81, "La": 22.22, "O": 62.96}, "how_its_cells_were_made": "The learned potential PET-MAD-S 1.6 cooled 6 melts of about 99 atoms (starting temperature 4400 to 4500 K) at 97 to 300 K/ps, with its pressure corrected to DFT's, to 45% of their starting temperature, and then to 300 K in a few ps. VASP, in r²SCAN+rVV10 without spin, then relaxed each glass's atoms and volume at 0 K. Springs kept the hot anions from pairing. So fast a quench leaves more disorder than a real glass has, and the composition may really crystallise or unmix.", "cell": "Number 2 of 6. One cell's values scatter about the glass's.", "atoms_in_the_cell": {"Hf": 15, "La": 22, "O": 63}, "structure": {"method": "A learned potential's quench, last relaxed in r²SCAN+rVV10 by our DFT code.", "cubic_cell_side_angstrom": 11.517, "positions_angstrom": {"Hf": [[10.74, 0.37, 7.54], [10.92, 9.62, 10.99], [9.97, 1.28, 10.39], [4.81, 2.13, 9.73], [9.7, 11.21, 4.65], [4.69, 10.69, 7.29], [1.37, 0.86, 10.72], [4.39, 3.3, 4.76], [4.59, 7.08, 5.48], [1.73, 8.77, 8.77], [5.41, 8.31, 1.77], [7.11, 2.27, 0.09], [8.07, 2.17, 3.26], [1.72, 10.64, 6.02], [6.11, 7.81, 8.04]], "La": [[7.57, 8.5, 4.76], [8.19, 10.6, 1.6], [10.63, 7.55, 3.21], [10.39, 3.86, 1.34], [5.15, 11.42, 3.56], [0.64, 0.23, 2.37], [2.55, 6.11, 2.66], [0.19, 2.97, 4.82], [4.27, 5.81, 10.78], [9.92, 4.16, 8.78], [0.68, 6.53, 11.28], [8.01, 7.05, 10.93], [7.56, 1.71, 6.72], [4.06, 10.36, 11.21], [7.39, 10.57, 9.6], [3.19, 2.8, 1.37], [5.91, 4.62, 7.58], [9.13, 5.42, 5.51], [10.12, 8.38, 7.56], [1.31, 5.78, 6.55], [2.34, 2.51, 7.76], [6.5, 5.19, 2.85]], "O": [[0.34, 10.61, 4.49], [6.7, 2.56, 9.35], [8.98, 2.96, 10.91], [10.13, 1.38, 5.8], [3.97, 1.82, 3.43], [1.65, 10.34, 10.23], [3.98, 0.7, 8.45], [10.23, 6.0, 7.54], [0.4, 10.22, 7.53], [5.26, 3.25, 0.05], [2.56, 3.63, 5.57], [0.14, 8.59, 1.04], [0.36, 1.21, 9.02], [6.62, 3.09, 4.23], [2.92, 9.69, 7.45], [7.92, 8.4, 8.83], [0.41, 3.75, 7.53], [5.16, 5.16, 5.3], [2.56, 7.31, 9.84], [5.54, 0.6, 10.93], [8.2, 3.97, 7.12], [9.37, 10.52, 6.5], [2.75, 7.03, 4.85], [7.07, 6.83, 6.47], [0.01, 2.37, 11.34], [9.97, 10.8, 9.39], [8.28, 0.55, 11.22], [9.76, 7.75, 5.37], [8.43, 6.59, 3.34], [6.29, 6.3, 9.43], [3.69, 7.43, 1.13], [1.14, 0.94, 6.41], [0.91, 2.5, 2.67], [4.11, 3.92, 8.92], [4.45, 6.69, 7.46], [2.4, 0.47, 0.94], [9.07, 9.1, 11.48], [7.74, 0.43, 4.52], [6.63, 9.58, 2.93], [2.48, 4.94, 0.48], [6.88, 1.12, 1.9], [11.42, 8.2, 9.68], [9.35, 1.63, 8.46], [6.27, 6.52, 0.91], [11.1, 11.48, 0.24], [5.16, 2.54, 6.47], [10.02, 5.61, 10.93], [4.22, 10.01, 1.96], [6.59, 11.33, 7.52], [9.8, 0.85, 2.86], [5.48, 7.32, 3.62], [4.12, 4.46, 2.91], [0.96, 7.82, 7.22], [5.48, 8.93, 6.2], [2.81, 2.14, 10.41], [0.14, 5.81, 1.94], [5.22, 9.46, 8.94], [9.54, 3.51, 3.77], [11.48, 5.37, 4.79], [6.27, 9.21, 0.14], [3.66, 11.13, 5.49], [7.87, 3.49, 1.64], [9.37, 9.62, 3.41]]}}, "density": {"method": "The volume that VASP's r²SCAN+rVV10 gave after the learned potential's quench.", "known_error": "It was 4% from the measured density (root mean square) in 45 oxide glasses and dense films.", "g_per_cm3": 7.33}, "thermal_conductivity": {"method": "Calculated by the harmonic theory of Allen and Feldman, in r²SCAN+rVV10 without spin, by our plane-wave PAW DFT code. That relaxed the cell's atoms again at its volume, to 0.003 eV/Å, and found its force constants by perturbation theory, at 500 eV and Γ. They were interpolated to 4×4×4 wavevectors, with the long-ranged forces of the Born charges. A mode's diffusivity sums its couplings to the others by the heat flux, and we gave that sum's delta function a Gaussian's standard deviation of 0.9 meV, which is four spacings of the lower half of the modes. The modes have Bose–Einstein statistics, and the structure is frozen at every temperature. Anharmonicity, the long free paths of sound waves, any electrons' heat and a film's interfaces are left out.", "known_error": "It usually reads low, and it failed its check on films. For about 55 bulk oxide glasses at room temperature, it gave a median 0.8 of the measured value, and 0.65 to 1.1 for eight in ten. About a quarter of those were measured as diffusivities, which we multiplied by our own heat capacities. For 19 oxide and nitride films the median was 0.8 too, but that range was 0.5 to 1.6, and it predicted the changes between one laboratory's films no better than assuming none. In–Zn and In–Ga–Zn oxides read 0.45 to 0.75, and no oxide of Hf or Zr could be checked. Other temperatures are nearly unchecked, and the cold values can be much lower still, as Si₃N₄'s was at 100 K.", "cautions": ["Some of these results are doubtful; see the notes after them."], "at_300_k_w_per_m_k": 0.735, "along_x_y_and_z_at_300_k_w_per_m_k": [0.711, 0.727, 0.768], "by_temperature_w_per_m_k": {"100 K": 0.408, "150 K": 0.541, "200 K": 0.633, "250 K": 0.694, "300 K": 0.735, "400 K": 0.784, "500 K": 0.81, "600 K": 0.825}, "notes_on_the_results": {"cautions": ["In this cell, some interpolated modes away from Γ are imaginary, and are left out."]}}, "dielectric_response": {"method": "Perturbation theory in r²SCAN+rVV10 by our DFT code, on a shifted 2×2×2 mesh, with the ions' part from the harmonic modes at Γ. One soft mode can dominate that part in a cell.", "known_error": "These weren't themselves checked against measurements. In 356 oxide cells both constants were a median 2% above those of a method in VASP, whose static constant erred by about 25% against measured oxides. That one was 1.6 to 1.8 times too high for five of nine films with much La or Zr, and only 0.4 to 0.6 of the four highest measured constants, those of Nb₂O₅, SrTa₂O₆, LaLuO₃ and a bismuth borate.", "electronic_dielectric_constant": 4.22, "static_dielectric_constant": 23.2, "mean_born_charges_e": {"Hf": 4.75, "La": 4.13, "O": -2.57}}, "notes_on_the_results": {"remarks": ["2 of the 6 melts showed Bragg peaks at first, and ended amorphous only when cooled again, faster."]}, "run_times": ["r²SCAN+rVV10 relaxation, perturbation theory with a field and Allen–Feldman sums in our DFT code (100 atoms): 843 s on 16 vCPUs (AMD EPYC)."]}